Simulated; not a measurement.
{"formula": "Ta3IrN", "space_group": "Cmcm", "property": "Mössbauer parameters", "of": {"nucleus": "193Ir"}, "method": {"name": "r²SCAN", "program": "dft", "known_error": "These runs use's own PAW data, which differ from the ground state's."}, "notes": ["Spin–orbit coupling is left out, which can move the gradients at and beside Ta and Ir. In our tests it moved some heavy elements' by next to nothing, and Bi's in Bi₂Se₃ by over half."], "structure": {"cell": {"a": 3.048, "b": 11.062, "c": 8.622}, "sites": [["Ta", "4c", 0, 0.0359, 0.25], ["Ta", "8f", 0, 0.3691, 0.0448], ["Ir", "4c", 0, 0.7461, 0.25], ["N", "4a", 0, 0, 0]], "relaxed_in": "r²SCAN", "starting_structure": "a calculated one from the Alexandria database"}, "values": {"sites": {"Ir": {"isomer_shift_mm_per_s": 1.32, "quadrupole_splitting_mm_per_s": 5.17, "Vzz_1e21_V_per_m2": 32.6, "asymmetry": 0.42, "Vzz_axis": "along a"}}}, "ground_state": {"method": "r²SCAN", "program": "dft", "energy_above_hull_meV_per_atom": 57, "magnetic_order": "none"}, "notes_on_the_results": {"notes": ["The parameters are for atoms at rest. Velocities are for the γ ray of 73 keV. The splitting has the sign of eQVzz, for the ground level's tabulated quadrupole moment Q of +751 mb (Stone, IAEA, INDC(NDS)-0833, 2021).", "By Löwdin's projections in the DFT code, Ir's d orbitals hold 7.86 electrons, and dxy + dx²−y² − (dxz + dyz)/2 − dz² is +0.02, with z along the axis of Vzz. These counts move charge from anions to cations, so they compare only between sites with like neighbours, and to about 0.03 electron. A positive imbalance makes Vzz more positive, but uneven p orbitals, which aren't counted, often outweigh it.", "The isomer shift is against Ir metal, from the density at the nucleus by a straight line that is fitted to the measured shifts of 7 sites. So few sites make the known error itself unsure, and five of them are complex ions, which we calculated in salts of our own choice."]}, "run_times": {"this_property": ["r²SCAN single point with electric field gradients (10 atoms, 2,880 k-points): 4.5 min on 4 vCPUs (Intel Xeon).", "r²SCAN single point with electric field gradients on a coarser k-mesh as a check (10 atoms, 1,500 k-points): 68 s on 4 vCPUs (Intel Xeon).", "r²SCAN single point (10 atoms, 648 k-points): 31 s on 4 vCPUs (AMD EPYC).", "Together these used 25 vCPU-minutes."]}}